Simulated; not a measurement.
{"formula": "MgVF6", "space_group": "C2/m", "property": "magnetic ground state among collinear orders", "method": {"name": "r²SCAN+U (U = 1 eV on V)", "program": "dft", "known_error": "On oxides and halides with a U in our tests, it told rightly whether a magnet has a net moment or is an antiferromagnet in 158 of 184, missed measured ordered moments by 0.3 μB on average, and gave an order to 10 of 11 that really have none. Its competing phases and elements may have used any of our builds. Put on one zero, their energies agreed within 0.13 meV per atom in nine of ten, but about one magnetic run in fifty ended in another state."}, "notes": ["The moments are spins alone, and a site's is that within a sphere whose radius is about 0.4 of its atom's shortest bond.", "In our tests on five chlorides and bromides, the gap in r²SCAN with a U was up to 1.5 eV too narrow. We have tested no fluoride, whose gap may be several eV too narrow.", "A U can give moments to a compound with one d electron that really has none, as it does the metal SrVO₃, and VO₂, whose ions really pair."], "caution": "Some of these results are doubtful; see the notes after them.", "values": {"magnetic_order": "ferromagnetic", "kind_of_order_is_decided_in_this_method": false, "net_moment_μB_per_formula_unit": 1.0, "magnetisation_T": 0.11, "site_moments_μB": {"V": 0.79}, "list_of_orders": [{"order": "parallel spins", "energy_meV_per_magnetic_atom": 0}, {"order": "spins opposed in none of the V–V pairs at 5.17 Å, half at 5.27 Å and none at 7.39 Å", "energy_meV_per_magnetic_atom": 0.3}, {"order": "spins opposed in none of the V–V pairs at 5.17 Å, half at 5.27 Å and all at 7.39 Å", "energy_meV_per_magnetic_atom": 0.3}, {"order": "spins opposed in all of the V–V pairs at 5.17 Å, half at 5.27 Å and none at 7.39 Å", "energy_meV_per_magnetic_atom": 0.5}]}, "structure": {"cell": {"a": 9, "b": 5.441, "c": 5.171, "beta": 124.84}, "sites": [["Mg", "2a", 0, 0, 0], ["V", "2d", 0, 0.5, 0.5], ["F", "4i", 0.2577, 0, 0.1594], ["F", "8j", 0.0476, 0.2581, 0.3097]], "relaxed_in": "r²SCAN+U (U = 1 eV on V)", "starting_structure": "a calculated one from the Alexandria database"}, "ground_state": {"method": "r²SCAN+U", "program": "dft", "energy_above_hull_meV_per_atom": 0}, "notes_on_the_results": {"notes": ["By their coarse meshes of k-points, the list's energies can be several meV off.", "The lowest orders that were compared lie within 1 meV per magnetic atom of each other, so in this method the crystal would order only below about 10 K, if at all, unless other pairs of spins couple more strongly.", "The magnetic order is undecided, since the lowest states are too close to rank with confidence. One of them has opposed spins and no net moment, and the values are for another.", "This is the lowest state found from eight collinear starts. The list's distances and energies, per V, are from rougher runs with fewer k-points, on the structure relaxed from parallel spins. With the full k-points, and relaxed only where that promised a gain, the best other state (spins opposed in none of the pairs at 5.17 Å, half at 5.27 Å and all at 7.39 Å) lies 0.3 meV per V higher. The gap depends on the order: in r²SCAN+U and on the same k-points, another state, with opposed spins and no net moment, has a gap that is 0.07 eV wider. The list leaves out further states, from +0.5 up.", "The electrons with a U may settle in several states, and this is the lowest that a search found in this cell."]}}